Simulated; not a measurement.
{"formula": "Sc2Co12As7", "space_group": "P-6", "property": "Bader charges", "method": {"name": "r²SCAN, with Bader's analysis of the density", "program": "our DFT code", "known_error": "In our tests on over 100 crystals, our DFT code's and VASP's mean charges of an element differed by 0.01 e in the median, and by about 0.3 e at most, in perchlorates, where our DFT code's match a calculation with all the electrons."}, "notes": ["Sites are numbered by element in the order of the structure's list, and are given only where an element's atoms differ by 0.05 e or more.", "A Bader charge is not an oxidation state: in a salt it's usually smaller, and in an alloy it also counts how the atoms share the space.", "Our own script averages the atoms' charges, and gives any maximum of the density on a bond between two like atoms of a non-metal or metalloid to those atoms.", "Electrons between the atoms, as in an electride, count as an atom's unless the density has a maximum there.", "The remaining notes are on the crystal's structure and ground state.", "r²SCAN puts the magnetic metals Cr, Fe and Co too low in energy beside many of their compounds, so one that has been made can seem unstable, most of all where that element is among its competing phases.", "r²SCAN can give a metal moments that are too large, or that the real one lacks, and can choose the wrong order."], "values": {"mean_charges_e": {"Sc": 1.61, "Co": 0.08, "As": -0.59}, "charges_of_unlike_sites_e": {"Co1": 0.0, "Co2": 0.0, "Co3": -0.06, "Co4": 0.36, "As1": -0.38, "As2": -0.62, "As3": -0.64}, "mean_basin_volumes_Å3": {"Sc": 10.8, "Co": 11.3, "As": 16.0}}, "structure": {"cell": {"a": 9.167, "c": 3.703}, "sites": [["Sc", "1a", 0, 0, 0], ["Sc", "1d", "1/3", "2/3", 0.5], ["Co", "3j", 0.0957, 0.3909, 0], ["Co", "3j", 0.3869, 0.211, 0], ["Co", "3k", 0.0501, 0.7647, 0.5], ["Co", "3k", 0.5481, 0.1203, 0.5], ["As", "1e", "2/3", "1/3", 0], ["As", "3j", 0.0829, 0.6303, 0], ["As", "3k", 0.2535, 0.0414, 0.5]], "relaxed_in": "r²SCAN", "starting_structure": "a calculated one from the Open Quantum Materials Database"}, "ground_state": {"method": "r²SCAN", "program": "our DFT code", "energy_above_hull_meV_per_atom": 48, "magnetic_order": "ferromagnetic"}, "run_times": {"this_property": ["Our DFT code, r²SCAN single point with Bader charges (21 atoms, 468 k-points, spin-polarised): 3.3 min on 16 vCPUs (AMD EPYC)."]}}